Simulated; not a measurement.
{"formula": "UVCl6", "space_group": "C2/m", "property": "refractive index and optical absorption", "method": {"name": "r²SCAN+U+rVV10 by independent particles, moved to HSE06's gap, without excitons, local fields, phonons or spin–orbit coupling", "program": "dft", "known_error": "We have no test on magnets, and in our tests on 54 other crystals with direct gaps over 1.2 eV, it missed the refractive index measured below the gap by 3% on average."}, "notes": ["Spin–orbit coupling, which is left out, splits a partly filled f shell, and may change the gap and this spectrum markedly.", "HSE06 can hold up moments and open a false gap in a compound that is really a metal, as many with one d electron or a mixed valence are.", "The onsets share the error of HSE06's gap. We have no test on such magnets, and in our tests on four magnetic dioxides of actinides HSE06 missed the measured gap by 0.3 eV on average.", "The remaining notes are on the crystal's structure and ground state.", "A partly filled 5f shell has several states in r²SCAN, and a calculation can end in one that is up to 0.1 eV per atom above the lowest, with another gap and another ranking of the magnetic orders. In our tests against measurement, r²SCAN bound uranium's fluorides and chlorides too strongly, by 0.06 to 0.24 eV per atom, and most at its highest valences.", "The ground state's moments on uranium are the spins alone, without the orbital moments that spin–orbit coupling brings. The real moments on uranium, and their order, may be quite different, or they may vanish.", "r²SCAN puts the filled 5f levels of uranium too high and the empty ones too low, so the real gap may be much wider than r²SCAN's, as it was by 1.5 to 2 eV in our tests of three dioxides.", "r²SCAN+U+rVV10 can choose the wrong magnetic order, or give one to a crystal that really has none."], "caution": "Some of these results are doubtful; see the notes after them.", "values": {"refractive_index_at_long_wavelengths": 1.93, "electronic_permittivity": 3.74, "refractive_index_at_589_nm": 2.09, "refractive_index_at_589_nm_by_polarisation": {"along b": 1.87, "at 35° from c": 1.95, "at 53° from a": 2.4}, "birefringence_at_long_wavelengths": 0.237, "birefringence_at_589_nm": 0.522, "abbe_number": null, "onset_of_direct_absorption_at_1_per_μm_eV": 2.33, "onset_above_band_gap_eV": 0.0, "onset_of_direct_absorption_at_10_per_μm_eV": 2.35, "direct_absorption_at_589_nm_per_μm": 0, "efficiency_of_an_ideal_solar_cell_0.5_μm_thick_by_direct_absorption_percent": 10.1}, "structure": {"cell": {"a": 6.334, "b": 10.928, "c": 6.311, "beta": 107.88}, "sites": [["U", "2a", 0, 0, 0], ["V", "2d", 0, 0.5, 0.5], ["Cl", "4i", 0.2559, 0, 0.74], ["Cl", "8j", 0.2341, 0.3396, 0.7381]], "relaxed_in": "r²SCAN+U+rVV10 (U = 1 eV on V)", "starting_structure": "a calculated one from the Alexandria database"}, "ground_state": {"method": "r²SCAN+U+rVV10", "program": "dft", "energy_above_hull_meV_per_atom": 49, "magnetic_order": "antiferromagnetic", "kind_of_order_is_decided_in_this_method": false}, "notes_on_the_results": {"notes": ["Every transition is moved up by 1.40 eV, which makes the least direct gap 2.33 eV, as in HSE06. That is also its band gap.", "The transition across r²SCAN+U+rVV10's least direct gap is forbidden or nearly so: its Kane energy 2|p|²/m is under 0.01 eV. No transition at that point up to 3.0 eV higher has a mean Kane energy of 1 eV. But absorption is strong just above that gap, so the transition across the least direct gap doesn't describe the edge.", "Some polarisation reaches 1 per μm at 2.33 eV, but from 2.51 to 2.76 eV none does, and only at 3.28 eV do they all. The first polarisation lies at 52° from a and the last at 34° from c, 90° apart. In between, the strongest absorption falls back to 0.00 per μm, at 2.72 eV.", "Up to 9 eV, the mean ε₂, smoothed by 0.1 eV, has 5 peaks, of which the lowest in energy and the most prominent are 2.5 at 3.0 eV, 0.38 at 3.7 eV, 1.9 at 5.3 eV and 5.0 at 8.2 eV.", "The mean index doesn't rise from 656 nm to 486, where it is 2.03 and 1.94, so it has no Abbe number.", "Sunlight (AM1.5G) offers 8.5 mA/cm² above the band gap of 2.33 eV, of which a film 500 nm thick on a mirror, with no reflection at its front, absorbs 5.5. With only the radiative loss of a perfect absorber with that gap, a film's efficiency would be 10.1%. That is as uncertain as the absorption near the edge.", "The shift exceeds the gap that it corrects, so the strength of the absorption near the edge is uncertain. Where that absorption is strong, the index is uncertain too, even at long wavelengths. In a magnet one shift for all transitions is crude, and those within an ion's own shell, which colour many such crystals, are missing. Local fields would lower the index and the absorption most for light polarised perpendicular to its layers. In our tests on four layered semiconductors, that index less the one within the layers was 0.2 to 0.6 too high, so a large birefringence may be half the real one, and a small one many times too small or of the wrong sign. With uranium, spin–orbit coupling could lower the edge by anything from almost nothing to about 1.2 eV, and no value from this spectrum is corrected for that. If p, d or f levels of uranium form a band edge, spin–orbit coupling mixes them, which can brighten a weak or forbidden transition, though not one that parity forbids, and can shrink the spread between polarisations. r²SCAN+U+rVV10 misplaces the f levels of uranium, so the transitions from or to them are unreliable.", "A weaker band lies below the main absorption, and the onset at 1 per μm may be either's.", "The remaining notes are on the crystal's structure and ground state.", "The magnetic order is undecided, since the lowest states are too close to rank with confidence.", "The gap depends on the order: in r²SCAN+U+rVV10 and on the same k-points, another state, with a net moment of 5.0 μB per formula unit, has a gap that is 0.09 eV narrower."]}, "run_times": {"this_property": ["HSE06 single point with band energies, 2 runs (16 atoms, 18 k-points, bands at 7 k-points, spin-polarised): 33 to 34 min each on 16 vCPUs (Intel Xeon).", "PBEsol+U single point, 2 runs (16 atoms, 8 k-points, spin-polarised): 14 to 42 s each on 4 vCPUs (Intel Xeon).", "PBEsol+U search for the lowest filling of the orbitals (16 atoms, 8 k-points, spin-polarised, light settings): 4.5 min on 4 vCPUs (Intel Xeon).", "r²SCAN+U+rVV10 single point with independent-particle optics, 2 runs (16 atoms, 96 k-points, spin-polarised): 18 min (1 k-point for the optics, 59 empty bands) and 55 min (110 empty bands, k·p interpolation between the k-points) on 16 vCPUs (Intel Xeon).", "Together these used 38 vCPU-hours."]}}